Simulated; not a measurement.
{"material": "GaN with Zn on 16.7% of the cation sites and Ti on 16.7% of the cation sites, stress-free", "series": ["GaN with 8 X on cation sites and 8 Ti on cation sites, in a cell of 48 formula units, stress-free: the element X changes", "GaN with n Zn on cation sites and n Ti on cation sites, in a cell of 48 formula units, stress-free: the number n changes", "GaN with 8 Zn on cation sites and 8 X on cation sites, in a cell of 48 formula units, stress-free: the element X changes"], "method": "Plane-wave PAW DFT in our DFT code, with static nuclei, in a neutral periodic cell of 48 formula units, Ga32Zn8Ti8N48. Structures were searched with the learned potential PET-MAD, which also proposed the steps, and relaxed on r²SCAN+rVV10's forces at the k-point (¼, ¼, ¼). Values in r²SCAN, PBEsol and LDA are each relaxed again in that functional, on its own lattice, and HSE06's are single points on the r²SCAN+rVV10 structures. Energies, gaps and charges are taken on four k-points that include Γ, after a search for lower electronic states, which also tries spin in the main method, and in the others if the gap is narrow. A gap is between the last filled and the first empty level there, a defect's included. The smooth cutoff is centred at 570 eV, or 510 eV in HSE06. The cell's size and c/a are free, and it keeps its hexagonal or cubic shape. The cations are in one fixed quasi-random arrangement. Coordinations are Hoppe's effective ones, with their weighted bond lengths. The layered structure is the wurtzite's own cell, relaxed with each column's mean buckling held at zero, so it needn't be a minimum. Rock salt and zinc blende have a quasi-random arrangement of their own. Two cells' levels are lined up by the mean electrostatic potential at their N atoms. There is no vibrational, surface or interface energy.", "known_errors": ["The checks against measurements give mean differences, for r²SCAN+rVV10 unless another method is named. Our marks were set beforehand. A value's is in brackets, and changes between compositions or stresses have to be within 50% of their size, with 80% going the right way.", "The lattice constant a, against AlScN and GaScN films: 0.8% off on 13 values (mark 1%); the changes are 31% off; 9 of 9 go the right way. This met our marks.", "The ratio c/a, against AlScN, AlBN, GaScN and ZnMgO films: 0.9% off on 20 values (mark 1.5%); the changes are 33% off; 12 of 12 go the right way. This met our marks.", "The HSE06 gap, against AlScN, AlBN, AlYN and ZnMgO films: 12% off on 13 values (mark 10%); the changes are 39% off; 7 of 8 go the right way. This missed our marks.", "The dopant's share past which rock salt is lower than wurtzite, against where it first appears in films: 33% off on 4 values (mark 25%). This missed our marks. It's 49% against 35 to 40% in AlScN, 37% against 58% in ZnMgO, and 19% against 30% in AlCrN.", "Other dopants weren't checked, nor the effects of vacancies or strain.", "VASP's r²SCAN+rVV10 differs by 1% on 7 energies (of 339 meV per formula unit on average).", "In undoped crystals, on 33 energies (of 350 meV per formula unit on average), the differences from the RPA are 3% for r²SCAN+rVV10, 5% for r²SCAN, 9% for PBEsol, 6% for LDA and 4% for HSE06.", "A doped cell's stress-free phases are searched twice, the second time harder. So a lower form may remain.", "Another quasi-random arrangement of the dopants changed 36 energies between phases by 5% on average, and 27 meV per formula unit at most."], "energy_over_the_wurtzite_phase_meV_per_formula_unit": {"layered hexagonal (held flat)": {"r²SCAN+rVV10": 305.1, "r²SCAN": 314.4, "PBEsol": 286.7, "LDA": 293.9, "HSE06": 312.4, "methods_agree_on_the_sign": "yes"}, "rock salt": {"r²SCAN+rVV10": 574.1, "r²SCAN": 629.6, "PBEsol": 551.9, "LDA": 555.9, "HSE06": 636.9, "methods_agree_on_the_sign": "yes"}, "zinc blende": {"r²SCAN+rVV10": 0.9, "r²SCAN": 1.6, "PBEsol": -1.5, "LDA": -3.4, "HSE06": 6.6, "methods_agree_on_the_sign": "no"}}, "lowest_of_these": {"r²SCAN+rVV10": "wurtzite or zinc blende (within 2 meV)", "r²SCAN": "wurtzite or zinc blende (within 2 meV)", "PBEsol": "zinc blende or wurtzite (within 2 meV)", "LDA": "zinc blende", "HSE06": "wurtzite"}, "changes": {"from": "GaN, stress-free", "the layered hexagonal (held flat) phase's energy over the wurtzite phase's, in meV per formula unit": {"r²SCAN+rVV10": -185.1, "r²SCAN": -181.0, "PBEsol": -181.4, "LDA": -193.1, "HSE06": -177.3, "methods_agree_on_the_sign": "yes"}, "the rock salt phase's energy over the wurtzite phase's, in meV per formula unit": {"r²SCAN+rVV10": -317.2, "r²SCAN": -317.5, "PBEsol": -308.6, "LDA": -324.7, "HSE06": -318.2, "methods_agree_on_the_sign": "yes"}, "the zinc blende phase's energy over the wurtzite phase's, in meV per formula unit": {"r²SCAN+rVV10": -12.8, "r²SCAN": -12.4, "PBEsol": -13.1, "LDA": -14.2, "HSE06": -12.3, "methods_agree_on_the_sign": "yes"}, "the wurtzite phase's gap, in eV": {"r²SCAN+rVV10": -0.8, "r²SCAN": -0.77, "PBEsol": -0.56, "LDA": -0.86, "HSE06": -0.79, "methods_agree_on_the_sign": "yes"}, "the wurtzite phase's last filled and first empty levels, in eV": {"HSE06": [0.54, -0.25]}}, "phases": {"wurtzite": {"search": "PET-MAD relaxed 51 starts, of which 51 kept this phase, and r²SCAN+rVV10 refined 2.", "r²SCAN+rVV10": {"a_A": 3.209, "c_A": 5.182, "c_over_a": 1.615, "mean_u": 0.3787, "least_and_most_buckling_of_a_column_A": [0.56, 0.68], "volume_per_cation_site_A3": 23.11, "by_element": {"Ga": {"coordination": 3.9, "bond_A": 1.944, "bader_charge_e": 1.66}, "Zn": {"coordination": 3.9, "bond_A": 2.022, "bader_charge_e": 1.12}, "Ti": {"coordination": 3.9, "bond_A": 1.925, "bader_charge_e": 2.04}, "N": {"coordination": 3.9, "bond_A": 1.952, "bader_charge_e": -1.64}}}, "r²SCAN": {"a_A": 3.217, "c_A": 5.194}, "PBEsol": {"a_A": 3.211, "c_A": 5.187}, "LDA": {"a_A": 3.181, "c_A": 5.14}, "gap_eV": {"r²SCAN+rVV10": 1.57, "r²SCAN": 1.59, "PBEsol": 1.33, "LDA": 1.27, "HSE06": 2.47}}, "layered hexagonal (held flat)": {"r²SCAN+rVV10": {"a_A": 3.345, "c_A": 4.608, "c_over_a": 1.377, "mean_u": 0.5, "least_and_most_buckling_of_a_column_A": [0.0, 0.0], "volume_per_cation_site_A3": 22.33, "by_element": {"Ga": {"coordination": 3.8, "bond_A": 1.959, "bader_charge_e": 1.7}, "Zn": {"coordination": 3.8, "bond_A": 2.032, "bader_charge_e": 1.15}, "Ti": {"coordination": 4.1, "bond_A": 1.964, "bader_charge_e": 2.06}, "N": {"coordination": 3.8, "bond_A": 1.97, "bader_charge_e": -1.67}}}, "r²SCAN": {"a_A": 3.347, "c_A": 4.642}, "PBEsol": {"a_A": 3.346, "c_A": 4.621}, "LDA": {"a_A": 3.318, "c_A": 4.571}, "gap_eV": {"r²SCAN+rVV10": 0.98, "r²SCAN": 1.03, "PBEsol": 0.75, "LDA": 0.67, "HSE06": 1.94}, "last_filled_and_first_empty_levels'_shifts_from_the_wurtzite_phase_eV": {"HSE06": [0.31, -0.23]}}, "rock salt": {"search": "PET-MAD relaxed 51 starts, of which 51 kept this phase, and r²SCAN+rVV10 refined 2.", "r²SCAN+rVV10": {"a_A": 4.239, "volume_per_cation_site_A3": 19.04, "by_element": {"Ga": {"coordination": 5.9, "bond_A": 2.107, "bader_charge_e": 1.75}, "Ti": {"coordination": 5.5, "bond_A": 2.066, "bader_charge_e": 2.09}, "Zn": {"coordination": 5.9, "bond_A": 2.178, "bader_charge_e": 1.21}, "N": {"coordination": 5.8, "bond_A": 2.11, "bader_charge_e": -1.71}}}, "r²SCAN": {"a_A": 4.248}, "PBEsol": {"a_A": 4.244}, "LDA": {"a_A": 4.205}, "gap_eV": {"r²SCAN+rVV10": 1.32, "r²SCAN": 1.36, "PBEsol": 1.06, "LDA": 1.01, "HSE06": 2.21}, "last_filled_and_first_empty_levels'_shifts_from_the_wurtzite_phase_eV": {"HSE06": [0.06, -0.2]}}, "zinc blende": {"search": "PET-MAD relaxed 51 starts, of which 51 kept this phase, and r²SCAN+rVV10 refined 2.", "r²SCAN+rVV10": {"a_A": 4.52, "volume_per_cation_site_A3": 23.08, "by_element": {"Ga": {"coordination": 4.0, "bond_A": 1.945, "bader_charge_e": 1.65}, "Ti": {"coordination": 4.0, "bond_A": 1.923, "bader_charge_e": 2.03}, "Zn": {"coordination": 3.9, "bond_A": 2.02, "bader_charge_e": 1.11}, "N": {"coordination": 3.9, "bond_A": 1.952, "bader_charge_e": -1.62}}}, "r²SCAN": {"a_A": 4.53}, "PBEsol": {"a_A": 4.523}, "LDA": {"a_A": 4.481}, "gap_eV": {"r²SCAN+rVV10": 2.04, "r²SCAN": 2.06, "PBEsol": 1.76, "LDA": 1.74, "HSE06": 2.9}, "last_filled_and_first_empty_levels'_shifts_from_the_wurtzite_phase_eV": {"HSE06": [-0.32, 0.1]}}}, "r²SCAN+rVV10_structure_of_the_wurtzite_phase": {"cell_A": [[9.628, 0.0, 0.0], [0.0, 11.118, 0.0], [0.0, 0.0, 10.364]], "fractional_positions": {"Ga": "0.9961 0.9999 0.9990; 0.1673 0.2463 0.0023; 0.0041 0.1648 0.2514; 0.9979 0.0015 0.5037; 0.1688 0.2465 0.5047; 0.0013 0.1672 0.7503; 0.1666 0.4132 0.7468; 0.9967 0.6690 0.2532; 0.1667 0.9233 0.2511; 0.0009 0.4985 0.5055; 0.9955 0.6675 0.7457; 0.1679 0.9219 0.7488; 0.3305 0.1648 0.2517; 0.4994 0.4115 0.2520; 0.4993 0.2449 0.5054; 0.3333 0.5002 0.9990; 0.5031 0.7530 0.9912; 0.5007 0.9242 0.2529; 0.5061 0.7563 0.5034; 0.4985 0.9167 0.7511; 0.8335 0.2453 0.9972; 0.6652 0.1632 0.2519; 0.6658 0.9999 0.5020; 0.8337 0.2455 0.5027; 0.6644 0.1654 0.7475; 0.8306 0.4148 0.7470; 0.6634 0.4997 0.9947; 0.8314 0.9219 0.2526; 0.6678 0.4988 0.5040; 0.8327 0.7542 0.5029; 0.6661 0.6665 0.7503; 0.8327 0.9193 0.7534", "Zn": "0.1687 0.4121 0.2533; 0.3384 0.9989 0.9993; 0.3369 0.0027 0.5045; 0.3352 0.1636 0.7492; 0.5009 0.4138 0.7474; 0.3350 0.6690 0.7469; 0.6662 0.9974 0.9986; 0.8274 0.7557 0.9979", "Ti": "0.0000 0.4997 0.9963; 0.1645 0.7529 0.9957; 0.1665 0.7533 0.5004; 0.4985 0.2483 0.9958; 0.3350 0.6673 0.2425; 0.3331 0.4980 0.5011; 0.8361 0.4140 0.2484; 0.6692 0.6676 0.2474", "N": "0.9987 0.9998 0.1891; 0.1654 0.2458 0.1881; 0.0004 0.1666 0.4389; 0.1671 0.4189 0.4471; 0.9994 0.0021 0.6894; 0.1606 0.2516 0.6895; 0.0008 0.1676 0.9397; 0.1654 0.4176 0.9404; 0.9933 0.5043 0.1847; 0.1643 0.7497 0.1889; 0.0002 0.6655 0.4413; 0.1563 0.9106 0.4379; 0.9981 0.5001 0.6924; 0.1569 0.7536 0.6820; 0.0056 0.6607 0.9366; 0.1597 0.9115 0.9386; 0.3328 0.9986 0.1959; 0.5009 0.2492 0.1880; 0.3330 0.1734 0.4366; 0.5025 0.4169 0.4393; 0.3330 0.9926 0.6934; 0.5059 0.2471 0.6866; 0.3349 0.1737 0.9469; 0.4970 0.4169 0.9479; 0.3407 0.5048 0.1912; 0.5023 0.7495 0.1903; 0.3356 0.6678 0.4321; 0.5068 0.9140 0.4370; 0.3259 0.4984 0.6797; 0.5065 0.7499 0.6859; 0.3290 0.6679 0.9493; 0.5010 0.9108 0.9355; 0.6673 0.0011 0.1942; 0.8340 0.2510 0.1894; 0.6681 0.1673 0.4386; 0.8360 0.4157 0.4346; 0.6680 0.9997 0.6885; 0.8341 0.2500 0.6895; 0.6665 0.1744 0.9366; 0.8342 0.4168 0.9408; 0.6699 0.4980 0.1912; 0.8311 0.7509 0.1989; 0.6699 0.6648 0.4333; 0.8342 0.9176 0.4409; 0.6736 0.5033 0.6872; 0.8323 0.7514 0.6893; 0.6623 0.6612 0.9391; 0.8390 0.9198 0.9361"}}, "run_times": ["one phase's search with PET-MAD, and its r²SCAN+rVV10 relaxations in our DFT code, 6 runs (96 atoms): 137 to 249 s each on 8 vCPUs (AMD EPYC).", "one route's r²SCAN+rVV10 relaxations and elastic bands in our DFT code, with starts and steps from PET-MAD (96 atoms): 795 s on 8 vCPUs (AMD EPYC).", "r²SCAN+rVV10 single points in our DFT code, with a search for lower electronic states and Bader charges (96 atoms): 612 s on 16 vCPUs (AMD EPYC).", "the phases, bands and saddle relaxed again in r²SCAN, in our DFT code, with steps from PET-MAD (96 atoms): 630 s on 8 vCPUs (AMD EPYC).", "r²SCAN single points in our DFT code, with a search for lower electronic states (96 atoms): 228 s on 16 vCPUs (AMD EPYC).", "the phases, bands and saddle relaxed again in PBEsol, in our DFT code, with steps from PET-MAD (96 atoms): 452 s on 8 vCPUs (AMD EPYC).", "PBEsol single points in our DFT code, with a search for lower electronic states (96 atoms): 66 s on 16 vCPUs (AMD EPYC).", "the phases, bands and saddle relaxed again in LDA, in our DFT code, with steps from PET-MAD (96 atoms): 417 s on 8 vCPUs (AMD EPYC).", "LDA single points in our DFT code, with a search for lower electronic states (96 atoms): 214 s on 16 vCPUs (AMD EPYC).", "HSE06 single points in our DFT code, with a search for lower electronic states (96 atoms): 99 s on one H200."]}